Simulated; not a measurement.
{"material": "amorphous Hf₇₈Sc₁₄Ta₈ oxide", "family": "amorphous high-κ oxides", "design": {"base": "Hf", "second": "Sc", "second_percent": 14, "third": "Ta", "third_percent": 8, "fourth": null, "fourth_percent": 0, "nitrogen": 0}, "nominal_atomic_percent": {"Hf": 26.26, "O": 66.33, "Sc": 4.71, "Ta": 2.69}, "method": "One cell of this glass, which learned potentials quenched from the melt and DFT then relaxed. One cell's values scatter about the glass's. Springs kept the hot anions from pairing. So fast a quench leaves more disorder than a real glass has, and the composition may really crystallise or unmix. VASP then calculated the cells in r²SCAN+rVV10 at one k-point, without spin. A cell counts as relaxed if no force is over 0.15 eV/Å. A learned potential proposes how the ions follow a strain or a field, and directions in which it slides are pinned. That can leave one cell's modulus a fifth too high. The moduli are Voigt's averages, an upper bound. Neighbours are counted within 1.32 times the cation's usual distance to its three nearest anions, and their means are over the cations. The mean bond length averages each kind of bond's median. The formation energy is from the elements' crystals and molecules, whose runs had their own cutoff and k-meshes, with no correction. The electrons' responses are plain r²SCAN's. The spectrum is of independent electrons on a finer mesh, with the empty bands raised by HSE06's shift. Tauc's line is fitted where α is 30,000 to 200,000 per cm, and no gap is given where it ends well below the cells' lowest transitions. The index is at 633 nm, from ε∞ in a finite field, with that spectrum's dispersion.", "check_against_measurements": {"summary": "Against measurements on dense films and bulk glasses of oxides and oxynitrides, this method's mean error, and its root-mean-square error in a change, were: density 1% low and 5% (45 cases); Young's modulus 18% low and 21% (29 cases); index 1% high and 3% (34 cases); dielectric constant κ 3% low and 37% (76 cases); Tauc gap 13% low and 23% (31 cases, and 1 with no value). Over amorphous materials of all sorts, they were 1% high and 2% for 50 bond lengths, and 1% high and 13% for 53 coordination numbers. No formation energy or thermal conductivity was compared.", "properties": {"density": {"bar": "met", "least_change_taken_as_resolved": "12%"}, "Young's modulus": {"bar": "missed, with an error in a change of 21% (23% among films), against a bar of 11% and 64% for predicting no change", "least_change_taken_as_resolved": "26%"}, "refractive index": {"bar": "missed, with an error in a change of 4.1% among films, against a bar of 3.5% and 19% for predicting no change", "least_change_taken_as_resolved": "7%"}, "dielectric constant κ": {"bar": "missed, with an error in a change of 37% (45% among films), against a bar of 15% and 90% for predicting no change", "least_change_taken_as_resolved": "57%"}, "Tauc gap": {"bar": "missed, with an error in a change of 23%, against a bar of 9% and 39% for predicting no change", "least_change_taken_as_resolved": "26%"}, "mean bond length": {"bar": "missed, with an error in a change of 2.7% among films, against a bar of 2% and 22% for predicting no change", "least_change_taken_as_resolved": "4%"}, "mean coordination number": {"bar": "missed, with an error in a change of 13% (15% among films), against a bar of 10% and 69% for predicting no change", "least_change_taken_as_resolved": "17%"}}}, "atoms_in_the_cell": {"Hf": 26, "O": 67, "Sc": 5, "Ta": 3}, "density_g_per_cm3": 8.847, "youngs_modulus_gpa": 143.858, "mean_coordination": 6.529, "mean_bond_length_angstrom": 2.11, "formation_energy_ev_per_atom": -3.681, "static_dielectric_constant": 20.956, "refractive_index": 2.123, "tauc_gap_ev": 5.108, "bulk_modulus_gpa": 136.218, "shear_modulus_gpa": 54.328, "electronic_dielectric_constant": 4.37, "hse06_gap_between_levels_at_gamma_ev": 4.932, "failures": [], "structure_from_the_learned_potential": {"cubic_cell_side_angstrom": 10.688, "positions_angstrom": {"Hf": [[2.144, 6.073, 5.026], [0.297, 2.618, 0.165], [5.109, 5.813, 5.535], [2.188, 10.041, 0.318], [5.487, 10.101, 0.874], [0.353, 2.474, 6.484], [10.61, 4.475, 3.037], [3.782, 2.355, 0.059], [7.326, 8.947, 3.592], [3.887, 2.962, 6.729], [9.539, 9.991, 0.765], [4.962, 4.084, 2.805], [1.161, 4.757, 8.315], [10.233, 0.315, 3.719], [9.762, 6.261, 0.194], [7.453, 1.731, 1.427], [7.666, 0.491, 6.407], [5.151, 8.81, 6.141], [0.369, 7.852, 2.962], [2.658, 7.794, 7.884], [5.065, 0.424, 8.387], [7.708, 5.653, 2.87], [8.532, 2.307, 8.764], [2.71, 5.709, 0.291], [2.032, 10.316, 5.406], [6.057, 6.847, 0.199]], "O": [[9.177, 9.164, 2.66], [0.754, 9.398, 1.599], [5.768, 5.919, 2.115], [3.867, 9.971, 4.833], [10.639, 4.435, 6.604], [5.514, 7.713, 4.419], [6.388, 4.791, 4.33], [1.818, 3.911, 10.217], [6.786, 3.414, 2.193], [7.736, 4.072, 8.934], [2.266, 7.441, 3.422], [1.427, 9.007, 6.874], [7.989, 7.184, 4.08], [6.55, 9.704, 7.524], [6.865, 1.915, 5.15], [5.691, 1.565, 0.391], [10.566, 2.816, 8.805], [8.905, 2.266, 6.694], [4.224, 2.353, 8.767], [4.025, 7.093, 0.743], [9.689, 8.291, 7.659], [8.875, 2.177, 0.015], [10.63, 2.152, 4.515], [4.719, 1.063, 6.535], [2.311, 1.749, 5.549], [1.313, 6.443, 6.983], [5.404, 5.533, 9.525], [8.12, 5.492, 6.63], [1.066, 2.897, 2.182], [8.969, 10.669, 8.219], [0.158, 6.37, 4.583], [3.418, 4.901, 6.237], [6.817, 1.424, 8.223], [2.024, 1.382, 0.324], [6.416, 0.34, 2.646], [7.543, 6.94, 9.129], [2.643, 6.112, 9.058], [5.936, 8.761, 10.069], [0.547, 0.483, 6.966], [3.909, 5.635, 3.79], [9.372, 8.283, 10.462], [3.997, 0.056, 10.126], [3.693, 9.539, 1.672], [8.868, 10.439, 5.008], [2.052, 3.111, 7.526], [10.121, 4.281, 0.998], [9.392, 1.03, 2.071], [5.822, 6.983, 7.02], [3.986, 9.37, 7.742], [1.688, 4.221, 4.148], [10.288, 5.733, 9.064], [6.215, 8.454, 1.966], [0.549, 9.305, 4.413], [6.423, 10.038, 5.086], [0.13, 0.064, 10.044], [3.962, 4.208, 0.985], [3.782, 2.13, 2.353], [1.071, 6.57, 1.015], [1.649, 8.905, 9.359], [5.793, 4.211, 6.828], [7.845, 6.036, 0.826], [8.863, 4.192, 3.848], [1.693, 0.56, 3.471], [4.242, 2.916, 4.521], [9.755, 6.302, 2.389], [7.643, 10.446, 0.272], [3.498, 7.428, 5.99]], "Sc": [[7.709, 3.715, 5.558], [7.768, 8.941, 9.035], [9.911, 6.406, 6.557], [4.265, 7.59, 2.764], [5.262, 0.966, 4.379]], "Ta": [[0.071, 9.756, 8.201], [6.772, 5.483, 8.168], [2.308, 2.364, 3.603]]}}, "structure_relaxed_by_dft": {"cubic_cell_side_angstrom": 10.675, "positions_angstrom": {"Hf": [[2.143, 6.059, 5.02], [0.3, 2.622, 0.149], [5.104, 5.808, 5.538], [2.187, 10.035, 0.317], [5.483, 10.093, 0.876], [0.363, 2.47, 6.476], [10.605, 4.486, 3.025], [3.764, 2.36, 0.067], [7.331, 8.958, 3.602], [3.891, 2.96, 6.73], [9.528, 9.982, 0.76], [4.955, 4.087, 2.809], [1.171, 4.759, 8.288], [10.228, 0.298, 3.704], [9.731, 6.256, 0.183], [7.444, 1.735, 1.421], [7.652, 0.489, 6.39], [5.146, 8.8, 6.141], [0.362, 7.836, 2.95], [2.652, 7.786, 7.868], [5.059, 0.435, 8.381], [7.695, 5.662, 2.88], [8.531, 2.296, 8.744], [2.701, 5.698, 0.291], [2.027, 10.308, 5.404], [6.042, 6.839, 0.215]], "O": [[9.175, 9.139, 2.642], [0.75, 9.407, 1.605], [5.754, 5.924, 2.131], [3.858, 9.949, 4.827], [10.63, 4.434, 6.58], [5.521, 7.705, 4.423], [6.384, 4.787, 4.334], [1.842, 3.897, 10.195], [6.772, 3.415, 2.193], [7.725, 4.057, 8.938], [2.266, 7.439, 3.435], [1.416, 8.985, 6.857], [7.999, 7.193, 4.101], [6.546, 9.694, 7.515], [6.842, 1.917, 5.143], [5.687, 1.562, 0.375], [10.555, 2.822, 8.781], [8.903, 2.255, 6.67], [4.218, 2.348, 8.756], [4.012, 7.082, 0.758], [9.662, 8.271, 7.639], [8.869, 2.167, 0.012], [10.628, 2.133, 4.503], [4.708, 1.052, 6.52], [2.316, 1.756, 5.537], [1.302, 6.444, 6.963], [5.388, 5.518, 9.527], [8.107, 5.471, 6.626], [1.062, 2.899, 2.172], [8.96, 10.66, 8.203], [0.158, 6.335, 4.55], [3.404, 4.889, 6.239], [6.811, 1.429, 8.186], [2.012, 1.383, 0.337], [6.426, 0.334, 2.644], [7.538, 6.923, 9.141], [2.638, 6.117, 9.046], [5.914, 8.749, 10.056], [0.556, 0.479, 6.955], [3.908, 5.631, 3.801], [9.372, 8.277, 10.437], [3.981, 0.069, 10.12], [3.687, 9.53, 1.676], [8.83, 10.4, 4.964], [2.051, 3.095, 7.522], [10.117, 4.285, 0.982], [9.361, 1.02, 2.073], [5.831, 6.978, 7.024], [3.976, 9.365, 7.741], [1.69, 4.21, 4.14], [10.283, 5.708, 9.057], [6.215, 8.447, 1.964], [0.542, 9.28, 4.417], [6.403, 10.035, 5.085], [0.135, 0.066, 10.019], [3.955, 4.209, 0.998], [3.792, 2.122, 2.345], [1.061, 6.562, 1.031], [1.649, 8.891, 9.348], [5.776, 4.209, 6.832], [7.822, 6.017, 0.835], [8.854, 4.191, 3.842], [1.694, 0.55, 3.469], [4.243, 2.911, 4.517], [9.722, 6.3, 2.374], [7.628, 10.433, 0.258], [3.509, 7.405, 5.993]], "Sc": [[7.718, 3.703, 5.538], [7.749, 8.926, 9.03], [9.887, 6.4, 6.516], [4.26, 7.593, 2.779], [5.244, 0.961, 4.366]], "Ta": [[0.067, 9.732, 8.185], [6.757, 5.468, 8.168], [2.303, 2.36, 3.594]]}}, "run_times": ["melt and quench on the learned potential PET-MAD-S 1.6 (with VASP's single points, to correct its pressure), 6 runs (98 to 104 atoms): 6,521 to 13,889 s each on 4 vCPUs (AMD EPYC).", "r²SCAN+rVV10 relaxation in VASP, 6 runs (98 to 104 atoms): 309 to 1,359 s each on 16 vCPUs (AMD EPYC, Intel Xeon).", "r²SCAN response to a field in VASP, 4 runs (98 to 104 atoms): 1,130 to 2,199 s each on 16 vCPUs (AMD EPYC).", "r²SCAN+rVV10 force constants in VASP, 4 runs (98 to 104 atoms): 364 to 1,243 s each on 16 vCPUs (AMD EPYC).", "r²SCAN+rVV10 elastic constants in VASP, 5 runs (98 to 104 atoms): 1,019 to 3,002 s each on 16 vCPUs (AMD EPYC, Intel Xeon).", "HSE06 levels in VASP, 4 runs (98 to 104 atoms): 345 to 576 s each on 16 vCPUs (AMD EPYC, Intel Xeon).", "r²SCAN optical spectrum in VASP, 4 runs (98 to 104 atoms): 487 to 1,086 s each on 16 vCPUs (AMD EPYC, Intel Xeon).", "r²SCAN+rVV10 elastic constants in VASP, with no result: 839 s on 16 vCPUs (AMD EPYC)."]}